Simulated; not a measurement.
{"formula": "As2S3O12", "space_group": "P2_1/c", "property": "point defect", "of": {"defect": "O vacancy", "site": ["O", "4e", 0.253, 0.5414, 0.6241]}, "method": {"name": "r²SCAN+rVV10 supercell at one k-point, searched from several starting structures in PBEsol, corrected for its size, and set against HSE06's band edges", "program": "VASP 6.6.1, with our DFT code for the band edges and the permittivity, and pydefect 0.10.1 for the correction", "known_error": "Seven anion vacancies' levels were 0.6 eV from measured ones on average; formation energies were 0.5 eV off for Schottky and Frenkel pairs, nearly all in halides, and a like calculation of neutral oxygen vacancies was 0.8 eV off."}, "notes": ["Only the nearest neighbours are listed, so longer bonds may be left out.", "The remaining notes are on the crystal's structure and ground state.", "The gap in r²SCAN+rVV10 is typically 20 to 30% too narrow, by our tests."], "caution": "Some of these results are doubtful; see the notes after them.", "values": {"stable_charges": null, "transition_levels": null, "formation_energy_with_fermi_level_at_valence_band_top_eV": null, "formation_energy_with_fermi_level_in_mid_gap_eV": null}, "structure": {"cell": {"a": 9.371, "b": 5.201, "c": 19.01, "beta": 89.76}, "sites": [["As", "4e", 0.1251, 0.1803, 0.3686], ["As", "4e", 0.3718, 0.2517, 0.1288], ["S", "4e", 0.1424, 0.5805, 0.6842], ["S", "4e", 0.1969, 0.0501, 0.5139], ["S", "4e", 0.4209, 0.1448, 0.8489], ["O", "4e", -0.0004, 0.5552, 0.6424], ["O", "4e", 0.1081, 0.0531, 0.5761], ["O", "4e", 0.1417, 0.2371, 0.9635], ["O", "4e", 0.156, 0.6676, 0.2125], ["O", "4e", 0.1511, 0.1382, 0.2303], ["O", "4e", 0.2174, 0.6831, 0.9761], ["O", "4e", 0.2624, 0.0709, 0.8454], ["O", "4e", 0.253, 0.5414, 0.6241], ["O", "4e", 0.3449, 0.1633, 0.5359], ["O", "4e", 0.4282, 0.1001, 0.3789], ["O", "4e", 0.4912, 0.095, 0.7833], ["O", "4e", 0.4793, 0.5521, 0.4037]], "relaxed_in": "r²SCAN+rVV10", "starting_structure": "a measured one from the Crystallography Open Database"}, "ground_state": {"method": "r²SCAN+rVV10", "program": "our DFT code", "energy_above_hull_meV_per_atom": 0, "magnetic_order": "none"}, "notes_on_the_results": {"notes": ["Charges from +2 to −2 were calculated, in a supercell of 136 atoms whose images lie 10.4 Å apart. There, at one mean-value k-point, away from Γ, VASP relaxed 18 defect structures with PBEsol, and then, with r²SCAN+rVV10, the best at each charge that the defect held. A relaxation stops, often at its first step in the second functional, once it is predicted to gain under 4 meV more in the first or 8 meV in the second, and that gain is counted. One that runs out of steps may have up to 50 meV left. The size correction (after Kumagai and Oba) uses a static permittivity taken as 5.3 to 10.1 by axis. In our DFT code's perturbation theory with r²SCAN a polar vibration is too near zero in frequency to fix the permittivity, and that vibration is taken as real and very soft. Of two sites it is on the one that is lowest at a charge of +2, by 0.59 eV in PBEsol. Its other charges were started only there, and on another site its levels may differ. Of the twelve sites that O has, only three were calculated.", "The band edges are HSE06's, by our DFT code, 6.5 eV apart. Aligned by the mean electrostatic potential, HSE06's valence-band top lies 0.76 eV below r²SCAN+rVV10's, and its conduction-band bottom 0.47 eV above r²SCAN+rVV10's, whose gap is 5.26 eV with the supercell's settings. Unless it is said below, a deep level stays put while those edges move, so its depth changes by that edge's shift.", "The defect's levels aren't settled, since at a charge of −2 the whole cell rearranged. Started from the same rearrangement, the perfect supercell gains nothing that matters in PBEsol, so the rearrangement is the defect's own, and reaches too far for this cell.", "The study goes on without counting those runs of the defect, so none of the numbers below is settled. As the Fermi level rises through the gap, the defect's charge goes from +2 to 0, then −2. (+2/0) lies 2.20 eV above the valence-band top and 4.29 eV below the conduction-band bottom. It takes more than one electron at once (negative U), and there the charge +1 lies 0.45 eV higher. (0/−2) lies 4.73 eV above the valence-band top and 1.76 eV below the conduction-band bottom. It takes more than one electron at once, but there the charge −1 lies 0.05 eV higher, so near that a negative U isn't shown.", "At a charge of +2, one O atom nearby moves 1.7 Å towards the site, and then has 2 S at 1.61 to 1.65 Å, while 4 other O atoms move 0.8 to 1.4 Å. At a charge of 0, one O atom nearby moves 1.4 Å, to lie between two empty sites, and then has 1 S at 1.44 Å, while one other O atom moves 1.0 Å towards the site. At a charge of −2, one O atom nearby moves 1.7 Å, to lie between two empty sites, and then has 1 S at 1.47 Å, while one other O atom moves 1.1 Å.", "Formation energy, not settled: 1.00 eV with the Fermi level in mid-gap (−3.40 eV at the valence-band top and −2.52 eV at the conduction-band bottom), under the conditions of growth that favour the defect most, with a chemical potential, counted from the element at 0 K, of −1.66 eV for O, in equilibrium with elemental S and solid As₂S₂O₉ from the Materials Project. Under the conditions that favour it least, it costs 0.56 eV more. Where the energy is below zero, the defect would form until it had moved the Fermi level.", "At a charge of +2 the defect can capture an electron from the conduction-band bottom, which frees 3.83 eV. Its luminescence isn't settled, since with the atoms held the charge of +1 didn't stay on the defect, so these numbers are only for information. The atoms then rearrange, by 17.7 amu^½ Å in mass-weighted distance, and give 3.04 eV to phonons, so the emission peaks at 0.80 eV. Of that relaxation, 0.09 eV is the correction for the cell's size, mostly for the ions' polarisation beyond it. The motion and its forces are only those within the cell. An atom moves by 1.5 Å or more, so that distance is too long if a like site lies nearer. By the forces that set off that motion, the phonons' mean energy is 18 meV, and so the Huang–Rhys factor is 170. That makes the band 0.55 eV wide at half its height in the cold, and 0.95 eV at 300 K. The two states' parabolas cross 0.05 eV up, which is the classical barrier to capture without light. Any error in HSE06's gap passes into these energies. This capture is at the level (+2/+1), 2.65 eV above the valence-band top and 3.83 eV below the conduction-band bottom. That isn't among the levels above, since the state at a charge of +1 misses being stable by 0.45 eV where it comes nearest. In that state, with one unpaired electron and 92% of the atoms' spin on one S and three O, its nearest S (at first 1.55 Å away) moves about 0.4 Å outwards, and its nearest As (at first 1.89 Å away) moves about 0.5 Å outwards.", "At a charge of −2 at least one starting structure didn't settle, or rearranged the whole cell, and is left out. It didn't settle on every site, so a lower one may have been missed.", "These further numbers aren't settled. Another state at a charge of −2 isn't counted, since the whole cell rearranged. If it is counted, then by r²SCAN+rVV10's own states, at +2, +1, 0, −1 and −2, (0/−2) lies 2.34 eV below the conduction-band bottom."]}, "run_times": {"this_property": ["Our DFT code, r²SCAN single point, 2 runs (68 atoms): 13 s (12 k-points) and 29 s (40 k-points) on 16 vCPUs (AMD EPYC).", "Our DFT code, r²SCAN single point with band energies, 3 runs (68 atoms, 12 k-points): from 30 s (bands at 30 k-points) to 61 s (bands at 60 k-points) on 16 vCPUs (AMD EPYC), summing to 2.0 min.", "Our DFT code, HSE06 single point with band energies (68 atoms, 6 k-points, bands at 2 k-points): 5.2 min on 32 vCPUs (Intel Xeon).", "Our DFT code, r²SCAN single point with band energies (68 atoms, 30 k-points, bands at 4 k-points): 41 s on 16 vCPUs (Intel Xeon).", "Our DFT code, r²SCAN DFPT Γ-point phonons, permittivity and Born charges with their ground state (68 atoms, 12 k-points, further k-points of its own for the field's response): 11 min on 16 vCPUs (Intel Xeon).", "pydefect, finite-size charge corrections, 21 runs: 2 to 4 s each on 4 vCPUs, summing to 62 s.", "Its runs, timed or not, include those on the perfect crystal, and any on an element, but not those behind its hull of competing phases."]}}